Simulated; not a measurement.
{"property": "capture of carriers at a defect's level", "host": "wurtzite AlN", "formula": "AlN", "space_group": "P6_3mc", "defect": "Si on a site of Al next to Zr on a site of Al", "symbol": "Si_Al–Zr_Al", "level": "(0/-1)", "method": "Every value is calculated by DFT, and not measured, in our plane-wave PAW DFT code. Each is under its method's name: the screened hybrid HSE06; DD-r²SCAN, which is r²SCAN with a share of 1/ε∞ = 0.236 of unscreened exact exchange; the middle-range hybrid HISS; or plain r²SCAN, whose gap is too narrow. The cell has 160 sites, on r²SCAN's lattice, with one mean-value k-point and smooth cutoffs centred on 480 eV (HSE06 and HISS) and 510 eV (DD-r²SCAN and r²SCAN). Each charge's start came from a search of many sites, shapes and spins in r²SCAN and HSE06, on an earlier build. HSE06 relaxed those starts. To find two states that a downhill path joins, one charge's structure is then given the other charge and relaxed. Each method relaxed both states at those spins, and followed each along the line through the minima, with closed shells kept unpolarised. Lower electronic states were searched for at both minima's structures, and not at the other points. The points take a looser SCF tolerance than the default, which moved a test's energy by under 0.2 meV. Where the carrier leaves its orbital on the defect, the difference of the two curves is extended as a straight line. Levels have Kumagai and Oba's correction (Phys. Rev. B 89, 195205), and count from that method's own band edges. The ions beyond the cell are added, as a second vibration that a point charge displaces, to the relaxation energies, Huang–Rhys factors, light, barriers and cross-sections. Cross-sections follow Alkauskas, Yan and Van de Walle (Phys. Rev. B 90, 075202), on each method's anharmonic curves. All take HSE06's electron–phonon coupling with the bands within 26 meV of the edge, uncorrected for the cell's charge, and a point charge's Sommerfeld factor at HSE06's harmonic mean mass. That analysis is by our own code. There is no spin–orbit coupling, dispersion term, vibrational entropy or narrowing of the gap by vibrations.", "lab_check": {"result": "This kind missed most of the marks that were set before it was compared with measurements. Only its levels passed. The figures are HSE06's, mostly for Si, Ge and GaN, and no gate oxide or silicon nitride was checked.", "levels": "Passed in HSE06 and DD-r²SCAN, and missed in the other two. 55 of 57 were found, and missed by 0.13 eV on average (10% of the gap), and by up to 0.67. DD-r²SCAN's missed by 0.13, HISS's by 0.18 and r²SCAN's by 0.28. Differences within a host missed by 0.14 eV, which is 90% of their mean size, though those over 0.2 eV had the right sign in 93% of pairs. The only three in oxides (Ga₂O₃ and ZnO) were all about 0.4 eV too shallow (34 to 71% of their depth). HSE06's gaps of GaN and AlN are 8% too narrow, and the other hybrids' 5 to 16% too wide. Oxides' gaps may be further off.", "relaxation_energies": "Missed. 20 were too large by 0.17 eV on average (53% of the measured mean), as an offset and not a factor, and the other hybrids' were larger still. In GaN about 0.07 eV of that comes from how the measured ones are defined. Changes within a host were good to 28%, and those over 0.1 eV had the right sign in 96% of pairs. Ten phonon energies were 37% too low, largely as they leave out the ions beyond the cell.", "light": "Missed. All 16 energies were too low, by 0.45 eV on average (17%; DD-r²SCAN's missed by 12% and HISS's by 11%) and by up to 1.3 in ZnO, though changes over 0.2 eV within a host all had the right sign. Ten widths in GaN were within 11% on average, but their order was unreliable.", "cross_sections": "Missed badly. 30 of 44 got a value. The 16 that release under three times their relaxation energy were off by a median factor of 10, and by up to 10⁵. The other 14 were off by a median factor of about 6,000, and by up to 10¹⁰ or more, nearly all too low, as were all 7 at attractive centres.", "barriers": "Missed. The cross-sections' own had a value for only 11, which missed by 0.02 eV on average, or as much as their size. Of the 16 classical barriers on the curves, 8 were under 0.1 eV, and the rest were 0.12 to 2.3 eV. So a high barrier or a small cross-section here doesn't show that the real capture is slow."}, "known_error": "A random sample, of 69 levels of 25 defects, was repeated in HSE06 in a cell about twice as large, at one k-point. In gaps over 2 eV the levels moved by 0.3% of the gap on average, the relaxation energies by 1.5% of their mean and the barriers by 5% of theirs. In narrower gaps those were 1.3%, 7% and 27%, the last mostly in a few cases. Cross-sections typically moved under twofold, but at worst by over 10⁵ (in Ge). By the later, fuller set of those repeats, about one in nine distances between the minima, and one in seven Huang–Rhys factors, moved by 10% or more. Searching 26 crossings in all coordinates changed their barriers by about 20% of their mean, and lowered 5 by over 0.1 eV. In a small cell, VASP's HSE06 repeated 172 sums of the two relaxation energies to 0.3% of their mean in the wider gaps, and to 0.5% in the narrower. In one more it ended in another electronic state, and was 55% higher. A barrier that rests on an extended curve is rough. Searching 61 defects again, with three times the random moves, found a lower state at 7 of their 183 stable charges (4%).", "definitions": "Q is the mass-weighted distance along the straight line from the higher charge's minimum (x = 0) to the lower's (x = 1). A charge's relaxation energy is its energy at the other's structure above its own minimum. Its phonon energy is from the cell's curvature along Q about that minimum, and its Huang–Rhys factor counts the phonons in its relaxation. A barrier on the curves is the least classical energy at which the two states meet, with the carrier at its band's edge. Tunnelling or a crossing off the line can make a real activation energy far lower, and a repulsive centre's field adds to it. Marcus's is (released − λ)²/4λ, for the mean relaxation energy λ, where the two are within twofold. A capture is inverted if it releases more than the final charge's relaxation energy. Light's energies are vertical ones, between the level and that band's edge. They're given where they lie in the gap and both charges keep the carrier on the defect, and don't show that it glows. A width is at half height, for a Gaussian. It takes one vibration along the line for all those in the cell, and so is narrower than they would give wherever soft and stiff ones both take part. A cross-section is for direct capture by many phonons alone, into one final structure, and is the coefficient over √(3kT/m), with the density-of-states mass. It leaves out capture through excited or hydrogen-like states, other vibrations, Auger capture and light, so a real one can be far larger. The carrier is taken to be in its band, though many oxides trap holes by themselves. A host's atom between the sites, with an empty site beside it, has sometimes just swung aside by about 1 Å, with its bonds whole. A small v is a vacancy.", "notes_with_values_in_HSE06_unless_they_name_another_method": ["Some of these results are doubtful; see the notes after them."], "band_gap_eV": {"HSE06": 5.59, "DD-r²SCAN": 6.65, "HISS": 6.62, "r²SCAN": 4.91}, "level_above_valence_band_eV": {"HSE06": 4.83, "DD-r²SCAN": 5.37, "HISS": 5.41, "r²SCAN": 4.23}, "distance_between_the_minima_u½Å": {"HSE06": 5.88, "DD-r²SCAN": 5.98, "HISS": 6.01, "r²SCAN": 5.85}, "longest_move_of_an_atom_Å": {"HSE06": 1.13, "DD-r²SCAN": 1.13, "HISS": 1.14, "r²SCAN": 1.12}, "part_of_each_relaxation_energy_from_ions_beyond_the_cell_eV": 0.2, "states": [{"charge": 0, "net_spin_μB": 2, "structure_in_HSE06": "One Zr lies 0.35 Å from a 4-fold site of Al, with 5 N at 2.13 to 2.64 Å. One Si lies on a 4-fold site of Al, with 4 N at 1.74 to 1.81 Å. Those two atoms are 2.84 Å apart.", "relaxation_energy_eV": {"HSE06": 2.12, "DD-r²SCAN": 2.12, "HISS": 2.28, "r²SCAN": 1.95}, "phonon_energy_meV": {"HSE06": 71, "DD-r²SCAN": 71, "HISS": 74, "r²SCAN": 69}, "Huang_Rhys_factor": {"HSE06": 29.0, "DD-r²SCAN": 29.0, "HISS": 30.0, "r²SCAN": 27.0}}, {"charge": -1, "net_spin_μB": 1, "structure_in_HSE06": "One N lies between the sites, with 3 Al at 1.78 to 1.95 Å and 1 Zr at 2.01 Å. One Zr lies 0.43 Å from a 4-fold site of Al, with 5 N at 2.01 to 2.86 Å and 1 Si at 2.58 Å. One Si lies on a 4-fold site of Al, with 3 N at 1.86 Å and 1 Zr at 2.58 Å. A 4-fold site of N is empty, 1.01 Å from the N, 1.56 Å from the Zr and 1.91 Å from the Si.", "relaxation_energy_eV": {"HSE06": 1.35, "DD-r²SCAN": 1.51, "HISS": 1.54, "r²SCAN": 1.32}, "phonon_energy_meV": {"HSE06": 60, "DD-r²SCAN": 60, "HISS": 61, "r²SCAN": 59}, "Huang_Rhys_factor": {"HSE06": 21.0, "DD-r²SCAN": 23.0, "HISS": 24.0, "r²SCAN": 21.0}}], "electron_capture": {"reaction": "Si_Al–Zr_Al(0) + e⁻ → Si_Al–Zr_Al(-1)", "centre": "neutral", "energy_released_eV": {"HSE06": 0.77, "DD-r²SCAN": 1.28, "HISS": 1.2, "r²SCAN": 0.68}, "barrier_rests_on_an_extended_curve_in": "HSE06, DD-r²SCAN, HISS and r²SCAN", "Marcus's_barrier_eV": {"HSE06": 0.13, "DD-r²SCAN": 0.04, "HISS": 0.07, "r²SCAN": 0.14}, "absorbed_light_that_frees_the_carrier_eV": {"HSE06": 2.88, "DD-r²SCAN": 3.4, "HISS": 3.48, "r²SCAN": 2.62}, "direct_multiphonon_cross_section_at_300_K_cm²": {"HSE06": "under 1e-24", "DD-r²SCAN": "under 1e-24", "HISS": "under 1e-24", "r²SCAN": "under 1e-24"}, "in_HSE06": {"coupling_eV_per_u½Å": 0.067, "coupling_taken_at": "Si_Al–Zr_Al(-1)", "Sommerfeld_factor_at_300_K": 1.0}}, "hole_capture": {"reaction": "Si_Al–Zr_Al(-1) + h⁺ → Si_Al–Zr_Al(0)", "centre": "attractive", "energy_released_eV": {"HSE06": 4.83, "DD-r²SCAN": 5.37, "HISS": 5.41, "r²SCAN": 4.23}, "barrier_on_the_curves_eV": {"HSE06": "over 2.5", "DD-r²SCAN": "over 2.5", "HISS": "over 2.5", "r²SCAN": "over 2.5"}, "Marcus's_barrier_eV": {"HSE06": 1.38, "DD-r²SCAN": 1.74, "HISS": 1.61, "r²SCAN": 1.03}, "emitted_light_eV": {"HSE06": 2.71, "DD-r²SCAN": 3.25, "HISS": 3.13, "r²SCAN": 2.28}, "its_width_at_0_K_eV": {"HSE06": 0.48, "DD-r²SCAN": 0.48, "HISS": 0.49, "r²SCAN": 0.47}, "doubts_on_the_cross_section": "An attractive centre often captures much faster through its hydrogen-like states.", "direct_multiphonon_cross_section_at_300_K_cm²": {"HSE06": "under 1e-24", "DD-r²SCAN": "under 1e-24", "HISS": "under 1e-24", "r²SCAN": "under 1e-24"}, "in_HSE06": {"coupling_eV_per_u½Å": 0.05, "coupling_taken_at": "Si_Al–Zr_Al(-1)", "Sommerfeld_factor_at_300_K": 16.0}}, "agreement_between_methods": {"the_level_lies": {"in the gap's upper half": "HSE06, DD-r²SCAN, HISS and r²SCAN"}, "the_lower_barrier_on_the_curves_is": {"the electron's": "HSE06, DD-r²SCAN, HISS and r²SCAN"}, "the_electron's_capture_is": {"not inverted": "HSE06, DD-r²SCAN, HISS and r²SCAN"}, "the_hole's_capture_is": {"inverted": "HSE06, DD-r²SCAN, HISS and r²SCAN"}, "range_of_λ_among_the_hybrids_as_percent_of_its_mean": 10}, "atoms_in_HSE06": {"orbital_that_takes_the_carrier": "By Löwdin's projections at x = 0.5 and one k-point, which can make like atoms differ, it has 26% on Si1 (mostly p), 20% on Zr1 (mostly d), 18% on N1 (mostly p) and 8% on N4 (mostly p), and 4% on the half of the atoms that is furthest from the defect.", "bonds_and_near_distances_that_change_most_Å_from_0_to_-1": ["N1–Al1 3.287 → 1.951", "N1–Si1 1.736 → 2.893", "Zr1–Si1 2.836 → 2.583", "N4–Zr1 2.640 → 2.857", "Al1–N9 1.908 → 2.062", "N1–Zr1 2.160 → 2.008"], "columns": "atom | place at x = 0, in Å from the defect's middle | move to x = 1, in Å | moments at x = 0 and 1, in μB | Bader charges likewise", "nearest_atoms": ["Zr1 | -0.80 -0.47 1.07 | 0.19 0.12 0.00 | 1.04 0.46 | 1.64 1.97", "Si1 | 0.80 0.47 -1.07 | -0.18 -0.11 -0.01 | 0.08 0.11 | 3.11 1.64", "N1 | 1.03 0.60 0.64 | -0.01 -0.01 1.13 | 0.06 0.00 | -2.41 -2.28", "N2 | 2.22 -0.42 -1.67 | -0.03 0.01 -0.04 | 0.01 0.02 | -2.47 -2.47", "N3 | 0.74 2.14 -1.67 | -0.01 -0.03 -0.04 | 0.01 0.02 | -2.47 -2.47", "N4 | -0.71 -0.40 -1.56 | -0.17 -0.10 -0.20 | 0.06 0.04 | -2.52 -2.48", "N5 | -2.63 0.58 0.79 | 0.10 -0.06 -0.03 | 0.06 0.03 | -2.39 -2.36", "N6 | -0.82 -2.58 0.79 | 0.00 0.12 -0.03 | 0.06 0.03 | -2.39 -2.36", "N7 | -0.83 -0.48 3.40 | -0.02 -0.01 0.01 | 0.04 0.01 | -2.41 -2.37", "Al1 | 0.71 0.41 3.91 | 0.07 0.04 -0.20 | 0.03 0.00 | 2.48 2.50", "N8 | 2.28 -0.46 3.31 | 0.16 -0.11 0.19 | 0.00 0.00 | -2.49 -2.47", "N9 | 0.74 0.43 5.82 | 0.01 0.00 -0.05 | 0.00 0.00 | -2.48 -2.47"]}, "curves_in_HSE06": {"columns": "x | Q in u½Å | the cell's energy in eV above its own minimum, of Si_Al–Zr_Al(0) | of Si_Al–Zr_Al(-1). Brackets mark a point that the curve leaves out, as one charge's electrons are changing their state there or before it, and a dash one that wasn't obtained.", "points": ["-0.28 | -1.66 | 2.657 | (3.696)", "-0.22 | -1.31 | 1.447 | (2.527)", "-0.16 | -0.93 | 0.635 | (1.750)", "-0.10 | -0.60 | 0.235 | (1.371)", "0.00 | 0.00 | 0.000 | (1.147)", "0.10 | 0.59 | 0.151 | (1.259)", "0.20 | 1.18 | 0.486 | (1.487)", "0.30 | 1.76 | 0.835 | (1.679)", "0.40 | 2.35 | 1.051 | (1.755)", "0.50 | 2.94 | 1.139 | 1.545", "0.60 | 3.53 | 1.189 | 1.165", "0.70 | 4.12 | 1.256 | 0.752", "0.80 | 4.70 | 1.377 | 0.381", "0.90 | 5.29 | 1.581 | 0.110", "1.00 | 5.88 | 1.919 | 0.000", "1.12 | 6.57 | 2.605 | 0.217", "1.19 | 6.99 | 3.284 | 0.647", "1.26 | 7.43 | 4.315 | 1.459", "1.33 | 7.82 | 5.690 | 2.669"]}, "host_crystal": {"primitive_cell_Å": ["3.1071 0.0000 0.0000", "-1.5536 2.6908 0.0000", "0.0000 0.0000 4.9789"], "supercell_matrix": [[-4, 0, 0], [1, -2, 2], [2, 5, 0]], "nearest_image_Å": 12.4, "means_over_directions_in_r²SCAN": {"optical_permittivity": 4.24, "static_permittivity": 8.23, "mean_longitudinal_optical_phonon_meV": 113}, "masses_of_one_band_and_valley_in_HSE06": {"electron": {"density_of_states": 0.3, "harmonic_mean": 0.3}, "hole": {"density_of_states": 1.6, "harmonic_mean": 0.64}}}, "notes_on_the_results": {"notes_with_values_in_HSE06_unless_they_name_another_method": ["This Si_Al–Zr_Al(0) lies 0.14 eV above the lowest that was found at that charge, and so is metastable. The level between the two charges' lowest states is at 4.97 eV from the valence band's edge.", "At the other charge's structure Si_Al–Zr_Al(0) has a lower electronic state than the one whose values are given: by 0.88 eV in r²SCAN (net spin 0 μB).", "In HSE06, DD-r²SCAN, HISS and r²SCAN the carrier changes its orbital on the defect between the minima. The curves keep to one orbital, so barriers beyond that change are less sure.", "In HSE06, DD-r²SCAN, HISS and r²SCAN an atom moves by over 0.6 Å, so one straight vibration describes the change only roughly.", "In r²SCAN the bound on the hole's barrier holds only on this straight line. Two parabolas with the mean relaxation energy would cross at under half that height, so a bent path may be far lower."]}, "run_times": ["HSE06 relaxation and search for lower electronic states in our DFT code, 4 runs (160 atoms): 24 to 43 s each on one H100.", "HSE06 in our DFT code: both charges' relaxations, the points of both curves, and the searches for lower electronic states (160 atoms): 231 s on one H100.", "HSE06 relaxation of the perfect supercell, and band edges in the primitive cell, in our DFT code (160 atoms): 16 s on one H200.", "HSE06 electron–phonon couplings with the band edges in our DFT code (160 atoms): 100 s on one H100.", "DD-r²SCAN in our DFT code: both charges' relaxations, the points of both curves, and the searches for lower electronic states (160 atoms): 350 s on one H100.", "DD-r²SCAN relaxation of the perfect supercell, and band edges in the primitive cell, in our DFT code (160 atoms): 17 s on one H200.", "HISS in our DFT code: both charges' relaxations, the points of both curves, and the searches for lower electronic states (160 atoms): 325 s on one H100.", "HISS relaxation of the perfect supercell, and band edges in the primitive cell, in our DFT code (160 atoms): 34 s on one H200.", "r²SCAN in our DFT code: both charges' relaxations, the points of both curves, and the searches for lower electronic states (160 atoms): 1,042 s on 32 vCPUs (Intel Xeon Platinum 8488C).", "r²SCAN relaxation of the perfect supercell, and band edges in the primitive cell, in our DFT code (160 atoms): 12 s on one H200."]}